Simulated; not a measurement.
{"step": "SiHCl3* → SiHCl2* + Cl*", "covered_by": "Cl*, 14 in the cell, or 10.3 a nm²", "face": "C54-TiSi₂(111)", "about": "Part of a network of reactions for the thermal atomic layer deposition of TiSi2 on itself. The slab was cut from the crystal at rev-vdW-DF2's lattice (a = 4.805, b = 8.267, c = 8.541 Å), and is 6.9 Å thick, with its lowest 42% of atoms held and Si outermost. In rev-vdW-DF2 it had the lowest surface energy of 26 endings of 9 low-index faces that aren't polar, each in its smallest cell, at chemical potentials midway between those of the film's equilibria with its two neighbouring solids. In rev-vdW-DF2's tests of this slab with Cl, CO and an adatom, a finer k-mesh than the energies' moved an energy of adsorption by up to 0.01 eV (1.1%), a wider cell (where the site was the same) by 0.006 eV (0.5%), and more held layers by 0.04 eV (3.5%), where the percentages are of those energies' mean size. The film is taken to be this form of the crystal, though it may grow in another, or be amorphous.", "method": "Plane-wave PAW DFT in our DFT code. rev-vdW-DF2 made the structures and vibrations, from starts that learned potentials proposed, and r²SCAN+rVV10, optB88-vdW and RPBE are single points on those structures. optB88-vdW is close kin to rev-vdW-DF2, so their agreement shows little. RPBE has no dispersion, so it binds large fragments too weakly, to the slab and to each other. A star marks what is adsorbed. Energies are electronic, with no zero-point energy unless they say so. PET-MAD ran with D3 dispersion. The slab is Ti24Si48, with its lowest 30 atoms held, in a cell of 1.36 nm² by 27.5 Å, with a dipole correction. Its k-mesh is 2×2 shifted for structures and 3×3 for energies, which are extrapolated from a Gaussian smearing of 0.2 eV. Each energy had a search for lower electronic states. rev-vdW-DF2's also tested for a magnet, and the other methods have spin only where it found one. In a bond or a structure the slab's atoms are marked (s) and the layer's (l), and z is from the slab's highest atom under the layer alone. Atoms count as bonded within 1.22 times the sum of their covalent radii plus 0.1 Å, and hollows of different stacking aren't told apart. Wavenumbers are with the slab held still, so by the reduced mass the stretch of a bond to one of its atoms is too low, by up to about half where that atom is much the lighter. The layer is held still too, so the stretch of a heavy atom's bond to one of its light atoms can be several times too low. The layer's copies are spectators, and whatever the equation names is added to them. Every structure has that same count, which stay whole on the slab but are arranged anew, and its energy is taken against the layer alone, as its own search arranged it, which needn't be the lowest way. What is added can squeeze the spectators into the rest of a small cell, which can cost more than on a wide face at this coverage. Only a metal atom that is added, bare or in a complex, may bond to spectators, and not if one of its ligands is their like. Any other bond to one counts as another species, and so as another step. Whether such a layer would form, or last at a process's temperature, isn't tested here. Each reactant and product is at its lowest found, in a cell of its own with the whole layer. But SiHCl3* was sought by landing the free molecule, so a lower form may lie behind a barrier. A path may pass through such a form, and the values still count from the given one.", "the_layer_alone_in_rev-vdW-DF2": {"copies_by_their_bonds": {"Cl to 1 Si and 1 Ti": 6, "Cl to 1 Si": 6, "Cl to 1 Si and 2 Ti": 2}, "it_rebuilds_the_face": "It moves atoms of the slab by up to about 1.6 Å."}, "search": "The learned potential PET-MAD began 18 scans and 40 guesses with the bonds half made, tried tops in 176 further arrangements of the spectators, and refined the lowest. DFT tried 1 of its lowest paths, and a lower one may exist. Moves between sites, of the spectators too, are taken to be faster than the step.", "known_errors": ["Against 15 barriers of small molecules on Ru, Rh, Ir and NiAl, derived from measurements (three are those of functionals that match molecular beams, one of them RPBE), the mean absolute error was 0.41 eV (46% of the mean size) in rev-vdW-DF2, 0.50 (55%) in r²SCAN+rVV10, 0.35 (39%) in optB88-vdW and 0.16 (18%) in RPBE. On average rev-vdW-DF2 put the 7 from the gas 0.56 eV (77%) too low, the 5 splittings on the surface 0.29 eV (31%) too low and the 3 recombinations 0.28 eV (22%) too high. In rev-vdW-DF2, 29 differences between them of over 0.2 eV (0.87 on average) were 58% off, and 86% had the right sign. So rev-vdW-DF2 missed our pass mark (0.2 eV and 25%, with differences under 50% off and 85% right in sign). RPBE met it. Trends between faces are barely tested. No measured case had a halogen, a precursor or a large ligand, or was on Mo or a silicide.", "That check is of clean faces. Among spectators only two values were checked, water's binding among O on Ru and CO's barrier to burning among O on Rh (with 0.44 of a layer, against the measured 0.5), and the mean absolute error was 0.18 eV (20% of the mean size) in rev-vdW-DF2, 0.33 (37%) in r²SCAN+rVV10, 0.18 (21%) in optB88-vdW and 0.27 (30%) in RPBE. These are too few for a pass.", "A lower arrangement may exist. A fragment that is no step's reactant has seldom had such a start.", "Of 161 random states and tops on covered faces, a search twice as long from another seed found one lower by over 0.1 eV for 29 (18%), by 1.12 eV at most, and only a higher one for 25. It found one for 1 of the 2 that had none.", "In 14 random cases with no spin in the narrower cells, VASP's r²SCAN+rVV10 gave the saddles' heights over their two ends within 0.008 eV of this program's on average (1.0% of their mean size), and 0.04 eV at worst."], "outcome": "The top is a saddle that was converged on DFT's forces, with a negative curvature along its mode. DFT relaxations from its two sides gave the structures before and after it. Those could stop at 0.05 eV/Å, so either may be a shelf and no true minimum.", "top_above_the_reactants_eV": {"covered": {"rev-vdW-DF2": 2.27, "r²SCAN+rVV10": 2.55, "optB88-vdW": 2.3, "RPBE": 3.25, "range": "0.98 eV, 38% of their mean size (0.28 eV without RPBE)"}}, "top_above_the_free_molecule_eV": {"covered": {"rev-vdW-DF2": 1.86, "r²SCAN+rVV10": 2.14, "optB88-vdW": 1.75, "RPBE": 3.51, "range": "1.76 eV, 76% of their mean size (0.39 eV without RPBE)", "signs": "agree"}, "clean": {"r²SCAN+rVV10": 0.35, "RPBE": 1.21}}, "top_above_the_products_eV": {"covered": {"rev-vdW-DF2": 1.85, "r²SCAN+rVV10": 2.15, "optB88-vdW": 1.83, "RPBE": 1.66, "range": "0.49 eV, 26% of their mean size (0.32 eV without RPBE)"}, "clean": {"r²SCAN+rVV10": 1.15, "optB88-vdW": 1.12, "RPBE": 1.12}}, "reaction_energy_eV": {"covered": {"rev-vdW-DF2": 0.42, "r²SCAN+rVV10": 0.39, "optB88-vdW": 0.47, "RPBE": 1.59, "range": "1.20 eV, 167% of their mean size (0.08 eV without RPBE)", "signs": "agree"}}, "rise_of_the_top_from_the_clean_face_eV": {"r²SCAN+rVV10": 1.79, "optB88-vdW": 1.52, "RPBE": 2.3, "signs": "agree"}, "rates": {"about": "By transition-state theory, at kT/h over the highest in free energy of the top and the two sides, with no tunnelling, diffusion or count of equivalent paths. Where two fragments meet, a constant is per site, and is to be multiplied by both coverages. The adsorbate's atoms vibrate harmonically on a rigid slab, with imaginary modes and those under 50 cm⁻¹ raised to that, which understates the entropy of what is loosely bound. They leave out the layer's own vibrations and the entropy of its arrangements.", "°C": [200, 300, 400], "forward": {"rev-vdW-DF2_zero_point_change_to_the_top_eV": -0.02, "rev-vdW-DF2_prefactor_over_the_top_at_300_°C_per_s": "1.6e+11", "log10_rate_constant_per_s": {"rev-vdW-DF2": [-12.7, -8.5, -5.6], "r²SCAN+rVV10": [-15.7, -11.0, -7.7], "optB88-vdW": [-13.0, -8.8, -5.8], "RPBE": [-23.2, -17.2, -12.9], "range": [10.5, 8.7, 7.3], "range_without_RPBE": [3.0, 2.5, 2.1]}}, "backward": {"rev-vdW-DF2_zero_point_change_to_the_top_eV": -0.02, "rev-vdW-DF2_prefactor_over_the_top_at_300_°C_per_s": "2.4e+12", "log10_rate_constant_per_s": {"rev-vdW-DF2": [-7.2, -3.7, -1.3], "r²SCAN+rVV10": [-10.4, -6.4, -3.6], "optB88-vdW": [-6.9, -3.5, -1.1], "RPBE": [-5.1, -2.0, 0.1], "range": [5.3, 4.4, 3.7], "range_without_RPBE": [3.5, 2.9, 2.5]}}, "from_the_gas": {"about": "Of an ideal gas that is trapped at every collision, and then either leaves or takes this step, on 15 sites a nm². It assumes a free way to where the path begins, which may be a ready hole in the layer, so the real chance may be orders of magnitude lower.", "collisions_per_site_and_s_at_10_Pa": [6900.0, 6300.0, 5800.0], "log10_chance_per_collision_if_the_way_in_is_free": {"rev-vdW-DF2": [-25.0, -21.4, -18.8], "r²SCAN+rVV10": [-27.9, -23.8, -20.8], "optB88-vdW": [-23.8, -20.3, -17.9], "RPBE": [-42.5, -35.8, -31.1], "range": [18.7, 15.5, 13.2], "range_without_RPBE": [4.1, 3.5, 2.9]}}}, "in_rev-vdW-DF2": {"apart": {"SiHCl3*": "it lies clear of the slab", "Cl*": "Cl to 1 Si and 1 Ti", "SiHCl2*": "Si to 1 Si"}, "along_the_path": {"before": {"eV_against_the_top_on_the_structures_mesh": -2.1, "parting_Si2–Cl4_Å": 2.05, "bonded": "it lies clear of the slab"}, "top": {"eV_against_the_top_on_the_structures_mesh": 0.0, "parting_Si2–Cl4_Å": 2.4, "bonded": "Si to 1 Si; Cl to 1 Ti"}, "after": {"eV_against_the_top_on_the_structures_mesh": -0.81, "parting_Si2–Cl4_Å": 3.23, "bonded": "Si to 1 Si; Cl to 1 Si and 1 Ti"}}, "at_the_top": {"bonds_to_the_slab_Å": {"Si2–Si(s)": [2.8], "Cl4–Ti(s)": [2.59]}, "own_bonds_Å": {"Cl1–Si2": 2.07, "Si2–H3": 1.49, "Si2–Cl4": 2.4, "Si2–Cl5": 2.06}, "bader_charge_e": -0.28, "bader_charges_e": {"Cl1": -0.71, "Si2": 2.33, "H3": -0.57, "Cl4": -0.62, "Cl5": -0.71}, "work_function_eV": {"the_layer_alone": 5.49, "with_it": 5.6}, "wavenumbers_cm-1": "126i 59 66 86 123 135 193 215 219 241 451 536 708 722 2109", "to_the_nearest_spectators_Å": ["Cl4–Cl(l) 3.02", "Cl4–Cl(l) 3.02", "Cl4–Cl(l) 3.05"], "structure_Å": "Cl1 0.00 0.00 3.25; Si2 1.93 0.18 2.53; H3 2.34 1.57 2.87; Cl4 1.53 -1.48 0.83; Cl5 3.06 -1.03 3.75; Si(s) 2.60 0.89 -0.10; Ti(s) 0.83 -0.61 -1.50; Cl(l) 2.19 -4.25 -0.17; Cl(l) -1.21 -0.58 -0.08; Cl(l) -0.69 -3.38 1.72"}}, "notes": ["In RPBE the reactant lies above the free molecule at this structure, so barriers and rates from that state mean little there."], "doubts": ["Some of these results are doubtful; see the notes after them."], "notes_on_the_results": {"doubts": ["SiHCl3*, with the layer, moves an atom of the slab by about 1.91 Å, so it doesn't simply lie on the face as that was cut.", "Cl*, with the layer, moves an atom of the slab by about 2.07 Å, so it doesn't simply lie on the face as that was cut.", "SiHCl2*, with the layer, moves an atom of the slab by about 2.09 Å, so it doesn't simply lie on the face as that was cut.", "In rev-vdW-DF2 2 of 5 starts of SiHCl2* didn't stay as they were. The lowest of those moved an atom of the surface by 3.2 Å, 0.22 eV below the given state, which may be short-lived.", "The top, with the layer, moves an atom of the slab by about 2.19 Å, so it doesn't simply lie on the face as that was cut."]}, "run_times": ["a search for a fragment's layers with the learned potential PET-MAD (96 atoms): 2,036 s on 16 vCPUs (AMD EPYC).", "anneals by molecular dynamics, and relaxations with a learned potential, and not DFT (86 atoms): 77 s on one shared H100.", "relaxations with a learned potential, and not DFT (86 atoms): 2 s on one shared H100.", "rev-vdW-DF2 relaxation of a slab in our DFT code, 5 runs (86 atoms): 74 to 149 s each on 16 vCPUs (AMD EPYC).", "rev-vdW-DF2 single point on a slab in our DFT code, with a search for lower electronic states, 6 runs (86 to 91 atoms): 29 to 575 s each on 16 vCPUs (AMD EPYC, Intel Xeon).", "a search for a fragment's poses with the learned potential PET-MAD (77 atoms): 491 s on 16 vCPUs (AMD EPYC).", "a search for a step's saddles with the learned potential PET-MAD, 2 runs (77 to 91 atoms): 993 to 3,090 s each on 16 vCPUs (AMD EPYC).", "a search for a fragment's poses among spectators with the learned potential PET-MAD (91 atoms): 603 s on 16 vCPUs (Intel Xeon).", "rev-vdW-DF2 search for a saddle and its ends in our DFT code, with the learned potential PET-MAD choosing the steps (91 atoms): 658 s on 16 vCPUs (AMD EPYC).", "r²SCAN+rVV10 single point on a slab in our DFT code, with a search for lower electronic states, 3 runs (86 to 91 atoms): 122 to 303 s each on 16 vCPUs (AMD EPYC, Intel Xeon).", "optB88-vdW single point on a slab in our DFT code, with a search for lower electronic states, 3 runs (86 to 91 atoms): 48 to 104 s each on 16 vCPUs (AMD EPYC, Intel Xeon).", "RPBE single point on a slab in our DFT code, with a search for lower electronic states, 3 runs (86 to 91 atoms): 26 to 54 s each on 16 vCPUs (AMD EPYC, Intel Xeon).", "rev-vdW-DF2 force constants of an adsorbate by finite differences in our DFT code (91 atoms): 390 s on 16 vCPUs (AMD EPYC)."]}